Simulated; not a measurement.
{"formula": "La2H5", "space_group": "I4_1/amd", "property": "Seebeck coefficient against doping and temperature", "of": {"carriers": "holes"}, "method": {"name": "Boltzmann equation at a constant relaxation time, on r²SCAN's bands with spin–orbit coupling", "program": "The DFT code and BoltzTraP2 26.3.1", "known_error": "In our tests on six undoped semimetals at 300 K, it had the wrong sign in four, and missed the measured coefficients by 9 to 177 μV/K. In later tests with the DFT code on ScAs and WSi₂, whose bands overlap by over 1 eV, it had the right signs, and missed their small coefficients by up to 7 μV/K. Our only test on a doped crystal whose bands overlap by over 0.1 eV in r²SCAN was Cu₃SbSe₄, which is really a semiconductor, and there it missed measured coefficients by up to 340 μV/K."}, "notes": ["Each mass is that of one parabolic band with as many holes and the same conductivity or Seebeck coefficient. Those are of the holes alone, and count the undoped crystal's own among them.", "The values without an axis are for grains of all orientations side by side.", "While one sign of carrier conducts, the coefficient depends on how the relaxation time changes with energy, and not on its length. The second set of values has scattering in proportion to the density of states, which in doped crystals missed measurements by more, nearly always falling short, and sometimes had the wrong sign. Among undoped semimetals it had the measured sign in CoSi, NbP, NbAs, TaAs and ScAs, but on r²SCAN's bands not in Fe₂VAl.", "Doping only moves the Fermi level in the static crystal's bands, which is crude at 10²¹ per cm³. Phonon drag and polarons are left out, and whether the crystal can be so doped or so heated isn't calculated."], "caution": "Some of these results are doubtful; see the notes after them.", "structure": {"origin_choice": 2, "cell": {"a": 5.593, "c": 11.325}, "sites": [["La", "8e", 0, 0.25, 0.1209], ["H", "4a", 0, 0.75, 0.125], ["H", "16f", 0.2695, 0, 0]], "relaxed_in": "r²SCAN", "starting_structure": "a calculated one from the Materials Project"}, "values": {"net_doping_per_cm3": [1e+18, 1e+19, 1e+20, 1e+21], "seebeck_coefficient_microvolt_per_K": {"300 K": [-6, -6, -5, -2], "600 K": [-12, -12, -11, -6], "900 K": [-15, -15, -14, -10]}, "seebeck_coefficient_with_scattering_by_density_of_states_microvolt_per_K": {"300 K": [18, 18, 18, 7], "600 K": [19, 19, 19, 10], "900 K": [14, 14, 14, 9]}, "seebeck_coefficient_by_axis_microvolt_per_K": {"a": {"300 K": [-6, -6, -4, 6], "600 K": [-12, -11, -10, 5], "900 K": [-14, -14, -12, 3]}, "c": {"300 K": [-6, -6, -6, -9], "600 K": [-12, -12, -12, -17], "900 K": [-16, -16, -17, -22]}}, "conductivity_over_relaxation_time_1e18_per_ohm_m_s": {"300 K": [110, 110, 110, 100], "600 K": [110, 110, 110, 100], "900 K": [110, 110, 110, 110]}, "conductivity_over_relaxation_time_by_axis_1e18_per_ohm_m_s": {"a": {"300 K": [70, 70, 70, 72], "600 K": [75, 75, 75, 75], "900 K": [80, 80, 80, 79]}, "c": {"300 K": [180, 180, 180, 170], "600 K": [180, 180, 180, 170], "900 K": [180, 180, 170, 160]}}, "undoped_seebeck_coefficient_microvolt_per_K": {"300 K": -6, "600 K": -12, "900 K": -15}, "undoped_seebeck_coefficient_with_scattering_by_density_of_states_microvolt_per_K": {"300 K": 18, "600 K": 19, "900 K": 14}, "undoped_seebeck_coefficient_by_axis_microvolt_per_K": {"a": {"300 K": -6, "600 K": -12, "900 K": -14}, "c": {"300 K": -6, "600 K": -12, "900 K": -16}}, "undoped_conductivity_over_relaxation_time_1e18_per_ohm_m_s": {"300 K": 110, "600 K": 110, "900 K": 110}, "undoped_conductivity_over_relaxation_time_by_axis_1e18_per_ohm_m_s": {"a": {"300 K": 70, "600 K": 75, "900 K": 80}, "c": {"300 K": 180, "600 K": 180, "900 K": 180}}, "undoped_carriers_of_each_sign_per_cm3": {"300 K": 1.2e+21, "600 K": 1.3e+21, "900 K": 1.4e+21}, "fermi_level_below_the_valence_band_top_eV": {"300 K": [0.54, 0.55, 0.55, 0.63], "600 K": [0.55, 0.55, 0.56, 0.63], "900 K": [0.56, 0.56, 0.57, 0.64]}, "conductivity_mass_in_electron_masses": {"300 K": [0.79, 0.79, 0.8, 0.91], "600 K": [0.82, 0.82, 0.83, 0.94], "900 K": [0.88, 0.88, 0.89, 0.98]}, "seebeck_mass_in_electron_masses": {"300 K": [0.72, 0.72, 0.72, 0.7], "600 K": [0.75, 0.75, 0.75, 0.78], "900 K": [0.8, 0.8, 0.8, 0.84]}, "overlap_of_these_bands_eV": 0.95}, "ground_state": {"method": "r²SCAN", "program": "dft", "energy_above_hull_meV_per_atom": 0, "magnetic_order": "none"}, "notes_on_the_results": {"notes": ["The undoped crystal's own electrons and holes change the coefficient by 10 μV/K or more up to 10²¹ per cm³ at 300 K, up to 10²¹ at 600 K and up to 10²¹ at 900 K, and the second set's often at heavier doping and lower temperature too. Those values, of which some even have their sign reversed, hang on the overlap, and on giving electrons and holes the same relaxation time. r²SCAN can close a real gap. HSE06 gives these bands no gap.", "The bands have an overlap of 0.95 eV, against an overlap of 0.99 eV without spin–orbit coupling. A narrow gap or an overlap can change much with the method, and these results with it. r²SCAN puts empty f bands too low and filled ones too high, so these results would be unreliable if the narrow f bands of La lay near a band edge, which this calculation doesn't tell.", "Within 0.3 eV of their top, the valence bands have maxima at the zone-boundary point k = (0.5, 0.5, 0) (2 valleys). Here k is in the reciprocal axes of the conventional cell. Valleys with a barrier of under 15 meV between them count as one.", "BoltzTraP2 interpolated the bands from 668 k-points that symmetry leaves distinct, and misses further points in and around the overlap by about 4 meV.", "If the real crystal has a gap, even HSE06 may leave it too narrow or closed, since the structure was relaxed without one, which can move the bonds that set it.", "The undoped values hang on the overlap, and the coefficient above all on the assumption that electrons and holes have the same relaxation time. At 300, 600 and 900 K the two sets disagree even in its sign, so the bands alone don't settle it.", "No doping that was calculated gives the coefficient the carriers' own sign, so they have no power factor.", "The remaining notes are on the crystal's structure and ground state.", "The crystal's relaxation began in space group I4_1md with 14 atoms in the primitive cell, and ended within 0.03 Å of the higher symmetry of space group I4_1/amd."]}, "run_times": {"this_property": ["r²SCAN+SOC single point with band energies, 4 runs (14 atoms, 288 k-points): from 19 s (bands at 30 k-points) to 64 s (bands at 252 k-points) on 16 vCPUs (Intel Xeon), summing to 2.9 min.", "BoltzTraP2, band interpolation and Boltzmann transport (14 atoms, 16 bands, 668 irreducible k-points): 20 s on 4 vCPUs (AMD EPYC).", "BoltzTraP2, band interpolation and search for valleys (14 atoms, 16 bands, 668 irreducible k-points): 13 s on 4 vCPUs (AMD EPYC).", "Together these used 49 vCPU-minutes."]}}